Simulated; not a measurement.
{"formula": "Fr2MoI6", "space_group": "Fm-3m", "property": "altermagnetism and spin splitting", "method": {"name": "r²SCAN+U+rVV10 (U = 2.7 eV on Mo)", "program": "dft", "known_error": "Its classing of a given order agreed with a second analysis for all 137 antiferromagnets in our tests, so it is as sure as the calculated order and structure."}, "notes": ["These values belong to the calculated collinear order, which may well not be the real one, and another order would have others.", "The values leave out spin–orbit coupling.", "The remaining notes are on the crystal's structure and ground state.", "Nearly all the compounds of Fr from which the hull is built are copies of like elements' compounds, so a missing competing phase is likelier than usual.", "r²SCAN+U+rVV10 can choose the wrong magnetic order, or give one to a crystal that really has none."], "caution": "The crystal's structure or ground state is in some doubt; see the notes after the results.", "values": {"is_altermagnet": false, "largest_spin_moment_within_a_sphere_μB": 2.51}, "structure": {"cell": {"a": 11.504}, "sites": [["Fr", "8c", 0.25, 0.25, 0.25], ["Mo", "4a", 0, 0, 0], ["I", "24e", 0.2458, 0, 0]], "relaxed_in": "r²SCAN+U+rVV10 (U = 2.7 eV on Mo)", "starting_structure": "a guess, made by putting other elements into another crystal's structure, with its cell estimated from like compounds, by learned potentials and a fit to DFT's volumes"}, "ground_state": {"method": "r²SCAN+U+rVV10", "program": "dft", "energy_above_hull_meV_per_atom": 50, "magnetic_order": "antiferromagnetic"}, "notes_on_the_results": {"notes": ["In the calculated order, spins are opposed in 2/3 of the Mo–Mo pairs at 8.13 Å and in none at 11.50 Å. The real crystal's pattern can be another.", "It isn't an altermagnet, since a translation takes one spin's atoms to the other's, which makes the two spins' bands the same at every k-point. None of the orders that were searched is one.", "The remaining notes are on the crystal's structure and ground state.", "The crystal comes out as a metal with its U, which suits insulators: a U favours moments, and an order of charges or orbitals that would open a gap can be missed.", "Spin–orbit coupling takes the ground state's density of states at the Fermi level from 1.26 to 0.83 per eV per atom. So large a change may come from a sharp peak, and is then unreliable."]}}